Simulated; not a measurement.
{"formula": "Ca2RuIr3Si4", "space_group": "P-4m2", "property": "orbital make-up of the electronic states", "method": {"name": "r²SCAN, with Löwdin's projections of the states", "program": "our DFT code", "known_error": "In our tests on 61 crystals, our DFT code and VASP agreed within 0.05 eV on a centre and 1 point on a share nine times in ten, but another choice of orbitals often changes a share by 10 to 60% of itself, and typically moves a centre by 0.1 eV, or by 0.3 for an early metal's d and 0.7 for a metal's p."}, "notes": ["Our DFT code projects the states on free atoms' orbitals, made orthogonal by Löwdin's method, and our own script averages over energy, so counts and shares are approximate.", "A shell's centre is the mean energy of the middle 80% of its filled states, over all its element's atoms, and its marks are the means around their 10% and 90% points. Its count includes its share of the bonds, so a formally empty shell has one too.", "Energies are from the Fermi level, and states are counted down to −12 eV, or −17 for Si 3p. A shell may have gaps between its marks, so its centre is a mean and needn't be a level. Weight in a distant band can pull a mark far out, and the centre too.", "Densities of states are of both spins, and are converged to about 5%, except beside narrow peaks and in dips. Those at the Fermi level are averaged over about 0.1 eV, so beside a steep edge they take in its tail.", "The rest of the states lies in shells that aren't named, such as most elements' outer s, or in no orbital, as between the atoms. Most metals' empty p shells aren't projected on, so their neighbours' counts and shares take in part of that weight.", "The empty d shell of Ca is projected on for the shares, and not for the counts.", "The d shell of Ca is wide enough to take in part of the neighbours' states, so its weight at the Fermi level can be too high.", "These states are calculated without spin–orbit coupling, which would split Ir 5d."], "structure": {"cell": {"a": 4.159, "c": 9.691}, "sites": [["Ca", "2g", 0, 0.5, 0.2463], ["Ru", "1a", 0, 0, 0], ["Ir", "1b", 0.5, 0.5, 0], ["Ir", "2g", 0, 0.5, 0.6268], ["Si", "1c", 0.5, 0.5, 0.5], ["Si", "1d", 0, 0, 0.5], ["Si", "2g", 0, 0.5, 0.879]], "relaxed_in": "r²SCAN", "starting_structure": "a calculated one from the Alexandria database"}, "values": {"filled_shells": {"Ru 4d": {"electrons_per_atom": 7.7, "centre_eV": -2.38, "lower_mark_eV": -5.2, "upper_mark_eV": -0.8}, "Ir 5d": {"electrons_per_atom": 8.3, "centre_eV": -3.36, "lower_mark_eV": -5.8, "upper_mark_eV": -1.4}, "Si 3p": {"electrons_per_atom": 2.9, "centre_eV": -4.11, "lower_mark_eV": -6.8, "upper_mark_eV": -1.0}}, "states_at_the_fermi_level_per_eV_per_atom": 0.41, "mean_states_per_eV_per_atom_in_ranges_from_the_fermi_level": {"−1.5 to 0 eV": 0.51, "−0.3 to 0 eV": 0.41, "0 to 0.3 eV": 0.4, "0 to 1.5 eV": 0.36}, "shares_at_the_fermi_level_percent": {"Si 3p": 32, "Ir 5d": 29, "Ca 3d": 14, "Ru 4d": 11, "the rest": 14}, "states_at_the_fermi_level_per_eV_per_atom_of_its_element": {"Ca 3d": 0.28, "Ru 4d": 0.46, "Ir 5d": 0.39, "Si 3p": 0.33}}, "ground_state": {"method": "r²SCAN", "program": "our DFT code", "energy_above_hull_meV_per_atom": 56, "magnetic_order": "none"}, "notes_on_the_results": {"notes": ["Within 1.5 eV of the Fermi level the density of states, per eV and atom and averaged over about 0.1 eV, is highest (0.67) at −1.25 eV. Within 1.5 eV of the Fermi level it is lowest (0.27) at +1.20 eV."]}, "run_times": {"this_property": ["Our DFT code, r²SCAN single point with density of states, 2 runs (10 atoms, 324 k-points, 1,792-point k-mesh for the density of states): 27 to 28 s each on 16 vCPUs (AMD EPYC).", "Of these, the runs added for the analysis of the shells (methods run: r²SCAN) used 7.2 vCPU-minutes.", "Of these, the runs added for the analysis of the Fermi level (methods run: r²SCAN) used 7.5 vCPU-minutes.", "A calculation may also rest on runs that weren't added for it."]}}